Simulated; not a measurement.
{"formula": "Ba3B2N4", "space_group": "P2_12_12_1", "property": "surface energy and band edges", "of": {"face": "(1 0 2)", "termination": "N, with BaB at 0.35 Å, BaN2 at 0.82 Å and 2 N at 1.31 Å beneath it as cut"}, "method": {"name": "r²SCAN on a slab", "program": "dft"}, "notes": ["The cut isn't flat, but goes round some atoms.", "The cut breaks 12.7 Ba–N (2.82 to 3.06 Å) bonds per nm², besides 4.2 Ba–B (2.87 to 3.06 Å) contacts, for the two new faces together.", "The slab is bare and stoichiometric. A learned potential (PET-OMat) chose its cut and starting positions, from which r²SCAN relaxed it, with its middle held.", "The remaining notes are on the crystal's structure and ground state.", "The gap in r²SCAN is typically 20 to 30% too narrow, by our tests."], "caution": "Some of these results are doubtful; see the notes after them.", "structure": {"cell": {"a": 4.261, "b": 11.063, "c": 14.795}, "sites": [["Ba", "4a", 0.0982, 0.1878, 0.386], ["Ba", "4a", 0.1488, 0.4628, 0.8296], ["Ba", "4a", 0.2263, 0.345, 0.093], ["B", "4a", 0.0952, 0.0002, 0.0209], ["B", "4a", 0.234, 0.1421, 0.7614], ["N", "4a", 0.0678, 0.3995, 0.4954], ["N", "4a", 0.0912, 0.2466, 0.7422], ["N", "4a", 0.148, 0.9662, 0.2839], ["N", "4a", 0.2142, 0.1112, 0.0367]], "relaxed_in": "r²SCAN", "starting_structure": "a measured one from the Crystallography Open Database", "slab": {"atoms": 180, "thickness_A": 18.5, "surface_cell": {"a": 11.06, "b": 17.07, "gamma": 90.0}}}, "values": {"surface_energy_J_per_m2": null, "ionisation_energy_eV": null, "electron_affinity_eV": null}, "ground_state": {"method": "r²SCAN", "program": "dft", "energy_above_hull_meV_per_atom": 0, "magnetic_order": "none"}, "notes_on_the_results": {"notes": ["More than 3.5 Å below the face, neighbouring atoms move 0.5 Å against each other as the slab relaxes, so it may no longer be a piece of this crystal. So its figures are unreliable, and none is given as a value."], "on_the_method": {"known_error": "None applies, since it gives no value."}}, "run_times": {"this_property": ["The learned potential PET-OMat, first guess at the structure, which DFT may not use (36 atoms): 11 s on 4 vCPUs (AMD EPYC).", "The learned potential PET-OMat, screening and relaxations of candidate slabs, 4 runs: from 2.7 min (at most 128 atoms, 1 face) to 21 min (at most 128 atoms, 12 faces) on 16 vCPUs (AMD EPYC), summing to 34 min.", "r²SCAN relaxation in a fixed cell, 9 runs (cell with vacuum): from 32 s (36 atoms, 8 k-points, 7 steps) to 3.4 min (180 atoms, 2 k-points, 8 steps) on 16 vCPUs (AMD EPYC), summing to 13 min.", "r²SCAN single point, 12 runs (cell with vacuum): from 16 s (72 atoms, 3 k-points) to 3.2 min (180 atoms, 4 k-points) on 16 vCPUs (AMD EPYC), summing to 15 min.", "r²SCAN single point, 3 runs (36 atoms): from 55 s (20 k-points) to 59 s (28 k-points) on 4 vCPUs (AMD EPYC), summing to 2.9 min.", "r²SCAN single point with band energies, 4 runs (cell with vacuum): from 3.6 min (108 atoms, 10 k-points, bands at 15 k-points) to 7.2 min (180 atoms, 4 k-points, bands at 12 k-points) on 16 vCPUs (AMD EPYC), summing to 23 min.", "r²SCAN single point with band energies (36 atoms, 12 k-points, bands at 1 k-point): 34 s on 4 vCPUs (AMD EPYC).", "HSE06 single point with band energies (36 atoms, 12 k-points, bands at 3 k-points): 57 s on 32 vCPUs (AMD EPYC).", "HSE06 single point (108 atoms, 2 k-points, cell with vacuum): 2.9 h on 32 vCPUs (Intel Xeon).", "HSE06 single point, 2 runs (72 atoms, 3 k-points, cell with vacuum): 47 to 64 min each on 16 vCPUs (AMD EPYC).", "Together these used 145 vCPU-hours.", "These runs were for 5 cuts of its faces together."]}}